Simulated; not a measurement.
{"title": "Zr dissolved in TiSi", "series": ["Guests in TiSi, on the Si site", "Guests in TiSi, on the Ti site", "Zr in silicides, on a metal's site", "Zr in silicides, on a non-metal's site"], "method": "Plane-wave PAW DFT in our DFT code, in a neutral periodic cell of the ideal crystal, of fixed size, at 0 K, with no zero-point energy or spin–orbit coupling. The learned potential PET-MAD-S 1.6 proposed starting structures, and gives none of the values. r²SCAN relaxed them with quicker settings: a 2×2×2 k-mesh, a smearing of 0.2 eV, coarser grids, larger cores for a host's late metals, and plane waves that fade out around 390 eV. r²SCAN's energies are single points at those structures, on a 6×6×5 mesh (interpolated from a coarser one) with that cutoff at 390 eV and a search for lower electronic and magnetic states, and are extrapolated from a smearing of 0.1 eV to none. PBEsol, RPBE and optB86b-vdW gave single points on the coarse mesh, with spin only where r²SCAN has moments and with those structures stretched to each one's own lattice, and take r²SCAN's correction for the mesh.", "definitions": "A solution energy is that of putting one guest atom in the crystal, and is positive where that costs energy. The guest comes from hexagonal close-packed Zr. A removed host atom goes to a reservoir at either of two limits. Each is where the host meets that pure element (hexagonal close-packed Ti; diamond-cubic Si) or, if that comes first, where the other element's vacancies cost nothing. Each method has its own limits, which are named as in r²SCAN. These are outer bounds, which ignore antisites, the host's other compounds and any that the guest would form. A relaxation volume is by how much the defect would swell the crystal at a fixed shape (which the bulk modulus also assumes), from the cell's pressure. The strain energy is roughly what that swelling would take off the solution energy, and hasn't been taken off. A route's highest saddle includes the making of any vacancy, and so is its activation energy in equilibrium, along its easiest direction. Routes and sites that aren't listed aren't compared, and may be lower.", "known_errors": "These solution energies haven't been checked against measurements. In compounds, activation energies were on average 51% off the measured ones, and 9 of 10 were too high. That misses our mark for the values. In tests, a final mesh 1.6 times as dense moved 9 solution energies by 0.03 eV on average (0.9% of their size, and 0.06 eV at most). Cells of twice the size moved 15 solution energies by 0.05 eV on average (1.4% of their size, and 0.19 eV at most). VASP in our DFT code's place moved 9 solution energies by 0.01 eV on average (0.3% of their size, and 0.03 eV at most).", "host": {"name": "TiSi", "structure": "FeB type", "space_group": "Pnma (62)", "r²SCAN lattice constants, Å": [6.507, 3.631, 4.99], "r²SCAN bulk modulus, GPa": 155, "supercell": "96 sites, at least 11.91 Å from their images", "formation energy, eV per atom": {"r²SCAN": -0.81, "PBEsol": -0.85, "RPBE": -0.74, "optB86b-vdW": -0.77}, "r²SCAN mean Bader charges, e": {"Ti": 1.26, "Si": -1.26}, "r²SCAN chemical potentials, in eV from the pure elements'": {"Ti-rich": {"Ti": 0.0, "Si": -1.61}, "Si-rich": {"Ti": -1.61, "Si": 0.0}}}, "sites": {"on the Ti site": {"solution energy, eV": {"against pure Ti": {"r²SCAN": -0.03, "PBEsol": -0.04, "RPBE": -0.08, "optB86b-vdW": -0.05}, "Ti-rich": {"r²SCAN": -0.03, "PBEsol": -0.04, "RPBE": -0.08, "optB86b-vdW": -0.05}, "Si-rich": {"r²SCAN": -1.64, "PBEsol": -1.74, "RPBE": -1.56, "optB86b-vdW": -1.59}}, "agreement": "r²SCAN, PBEsol, RPBE and optB86b-vdW put its value against pure Ti from -0.08 to -0.03 eV.", "in r²SCAN": {"guest's nearest atoms' distances, Å": {"Si": [2.62, 2.64, 2.64, 2.64, 2.64, 2.76, 2.8], "Ti": [3.19, 3.19, 3.24, 3.24, 3.24, 3.24]}, "guest's Bader charge, e": 1.32, "guest's Bader volume, Å³": 13.8, "guest's moment, μB": 0.0, "relaxation volume, Å³": 6.5, "those distances in the perfect crystal, Å": {"Si": [2.56, 2.57, 2.57, 2.57, 2.57, 2.72, 2.76], "Ti": [3.19, 3.19, 3.23, 3.23, 3.23, 3.23]}, "guest's distance from the site, Å": 0.01, "largest move of a host atom, Å": 0.07, "strain energy of the fixed cell, eV": 0.01, "atoms around the guest (x y z from it, Å)": "Si -0.88 0.00 -2.47; Si -1.47 1.85 1.17; Si -1.47 -1.85 1.17; Si 1.89 1.84 0.09; Si 1.89 -1.84 0.09; Si -0.87 0.00 2.62; Si 2.45 0.00 -1.37; Ti -2.29 1.82 -1.28; Ti -2.29 -1.82 -1.28; Ti 0.98 -1.81 -2.49; Ti 0.98 1.81 -2.49; Ti 0.97 -1.82 2.50; Ti 0.97 1.82 2.50; Ti -3.26 0.00 1.23; Ti 3.28 0.00 1.22"}}, "on the Si site": {"solution energy, eV": {"against pure Si": {"r²SCAN": 3.81, "PBEsol": 3.74, "RPBE": 3.55, "optB86b-vdW": 3.56}, "Ti-rich": {"r²SCAN": 2.2, "PBEsol": 2.03, "RPBE": 2.07, "optB86b-vdW": 2.02}, "Si-rich": {"r²SCAN": 3.81, "PBEsol": 3.74, "RPBE": 3.55, "optB86b-vdW": 3.56}}, "agreement": "r²SCAN, PBEsol, RPBE and optB86b-vdW put its value against pure Si from 3.55 to 3.81 eV, a spread of 7% of r²SCAN's value.", "in r²SCAN": {"guest's nearest atoms' distances, Å": {"Ti": [2.56, 2.6, 2.6, 2.82, 2.82, 2.91, 3.2], "Si": [2.65, 2.65, 3.0]}, "guest's Bader charge, e": 0.48, "guest's Bader volume, Å³": 17.0, "guest's moment, μB": 0.18, "relaxation volume, Å³": 12.3, "those distances in the perfect crystal, Å": {"Si": [2.39, 2.39], "Ti": [2.56, 2.57, 2.57, 2.57, 2.57, 2.72, 2.76]}, "guest's distance from the site, Å": 0.5, "largest move of a host atom, Å": 0.39, "strain energy of the fixed cell, eV": 0.05, "atoms around the guest (x y z from it, Å)": "Ti 1.22 0.00 -2.25; Ti -1.39 2.09 -0.67; Ti -1.39 -2.09 -0.67; Si -0.41 -1.82 1.89; Si -0.41 1.82 1.89; Ti 1.99 1.90 0.59; Ti 1.99 -1.90 0.59; Ti -2.24 0.00 1.86; Si -2.95 0.00 -0.55; Ti 0.98 0.00 3.04; Si 3.31 0.00 -0.57"}}}, "compared": {"Ti-rich": {"lowest of these sites": {"r²SCAN": "Ti site", "PBEsol": "Ti site", "RPBE": "Ti site", "optB86b-vdW": "Ti site"}, "each route's highest saddle over the guest on its lowest site, eV": {"by Ti vacancies": {"r²SCAN": 6.85, "PBEsol": 6.92, "RPBE": 6.29, "optB86b-vdW": 6.62}}}, "Si-rich": {"lowest of these sites": {"r²SCAN": "Ti site", "PBEsol": "Ti site", "RPBE": "Ti site", "optB86b-vdW": "Ti site"}, "each route's highest saddle over the guest on its lowest site, eV": {"by Ti vacancies": {"r²SCAN": 5.24, "PBEsol": 5.21, "RPBE": 4.81, "optB86b-vdW": 5.07}}}}, "run_times": ["r²SCAN relaxation of the perfect supercell, in our DFT code (96 atoms): 67 s on 16 vCPUs (AMD EPYC).", "r²SCAN single points at the full cutoff, on the fine mesh with a search for lower electronic states, and on the coarse mesh, in our DFT code, 3 runs (96 atoms): 22 to 39 s each on one H100.", "single points in PBEsol, RPBE, optB86b-vdW, in our DFT code, 3 runs (96 atoms): 13 to 26 s each on one H100.", "relaxations of a reference crystal or molecule in each functional, in our DFT code, 8 runs (2 to 8 atoms): 5 to 53 s each on 8 vCPUs (AMD EPYC).", "a search for single sites' forms with the learned potential PET-MAD-S 1.6, which only proposes structures, 2 runs (96 atoms): 52 to 55 s each on 4 vCPUs (Intel Xeon).", "r²SCAN relaxations of one site, in our DFT code, 2 runs (96 atoms): 73 to 109 s each on 8 vCPUs (Intel Xeon 6975P-C)."]}